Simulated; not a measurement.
{"formula": "ZrCoRuSi2", "space_group": "I-4m2", "property": "Mössbauer parameters", "of": {"nucleus": "99Ru"}, "method": {"name": "r²SCAN", "program": "dft", "known_error": "In our tests its isomer shifts missed 11 measured ones by 0.06 mm/s on average, of a range of 1.9."}, "notes": ["The parameters are for atoms at rest. Velocities are for the γ ray of 89.4 keV. The coupling is eQVzz, for the excited level's tabulated quadrupole moment Q of +231 mb (Stone, IAEA, INDC(NDS)-0833, 2021).", "The isomer shift is against Ru metal, from the density at the nucleus by a straight line that is fitted to the measured shifts of 11 sites. Four of those are complex ions, which we calculated in salts of our own choice. We haven't compared this nucleus's calculated couplings with measured ones.", "The remaining notes are on the crystal's structure and ground state.", "r²SCAN puts the magnetic metals Cr, Fe and Co too low in energy beside many of their compounds, so one that has been made can seem unstable, most of all where that element is among its competing phases."], "structure": {"cell": {"a": 3.885, "c": 9.571}, "sites": [["Zr", "2a", 0, 0, 0], ["Co", "2c", 0, 0.5, 0.25], ["Ru", "2d", 0, 0.5, 0.75], ["Si", "4e", 0, 0, 0.3768]], "relaxed_in": "r²SCAN", "starting_structure": "a calculated one from the Alexandria database"}, "values": {"sites": {"Ru": {"isomer_shift_mm_per_s": -0.17, "quadrupole_coupling_mm_per_s": 0.22, "Vzz_1e21_V_per_m2": 2.81, "asymmetry": 0, "Vzz_axis": "along c"}}}, "ground_state": {"method": "r²SCAN", "program": "dft", "energy_above_hull_meV_per_atom": 32, "magnetic_order": "none"}, "notes_on_the_results": {"notes": ["By Löwdin's projections, Ru's d orbitals hold 7.60 electrons, and dxy + dx²−y² − (dxz + dyz)/2 − dz² is −0.04, with z along the axis of Vzz. These counts move charge from anions to cations, so they compare only between sites with like neighbours, and to about 0.03 electron. A positive imbalance makes Vzz more positive, but uneven p orbitals, which aren't counted, often outweigh it."]}, "run_times": {"this_property": ["r²SCAN single point with electric field gradients, 2 runs (5 atoms): 18 s (3,087 k-points) and 26 s (5,400 k-points) on 4 vCPUs (AMD EPYC).", "r²SCAN single point (5 atoms, 1,200 k-points): 14 s on 4 vCPUs (AMD EPYC).", "Together these used 3.9 vCPU-minutes."]}}